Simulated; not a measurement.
{"film": "amorphous In–Zn oxide (In:Zn = 1:1)", "defect": "an oxygen vacancy", "method": "Plane-wave PAW DFT in VASP 6.6.1, with the potentials In_d, Ga_d_GW, Zn, O and H, at 450 eV, in a periodic amorphous cell of about 72 metal atoms, made self-consistent at the one k-point (¼, ¼, ¼). Each run begins with a rough one in PBEsol, which in a charged cell gives a BRMIX warning, as it starts from neutral atoms. Every run is a single point at a structure that r²SCAN relaxed in our DFT code, in a cell that a learned potential had quenched. A defect's structure is a minimum from a search about one site. It needn't be the lowest there, nor its charge the stable one. The cell has one defect for about 100 O, and a uniform background cancels any charge. Its O are matched to the perfect film's by the least movement, which also names any vacant site, and a distance from the defect is from the nearest of that site and its H. r²SCAN and LAK are meta-GGAs, and HSE06 is a screened hybrid. A shift is a core electron's binding energy, as XPS sees it, less its element's mean in the perfect cell. An initial-state shift has no hole, and is that of the depth of r²SCAN's 1s level, for the metals too. A shift with the hole comes from the cost in total energy of taking an electron from one atom's O 1s, In 3d, Ga 2p or Zn 2p shell and out of the cell, while the valence electrons relax, without spin, and the atoms and the other core electrons are held. That cost less the 1s level's depth is set against its mean over eight O, or two atoms of that metal, drawn at random from the perfect cell, and the difference is added to the initial-state shift. A defect's cell is aligned with the perfect one on the levels of the half of the atoms that lie furthest from the defect. The atoms described are any hydroxyl's O, the nearest metal to any H on metal and, where electrons are trapped, the nearby metal or pair of metals whose spheres gain most s electrons in r²SCAN. Beside an H, those must also match the metals that hold the electrons in our DFT code. If that leaves no O or no metal, the most changed one is added, which is that within 4 Å whose 1s level the defect moves most, up or down. In, Ga and Zn count as bonded to O within 2.65, 2.35 and 2.5 Å, and to H within 2.45, 2.2 and 2.25, and H to O within 1.3.", "film's_making": "The film is modelled by 7 cubic, periodic and stoichiometric cells of 162 atoms, with no surface and no hydrogen of their own. A learned potential cooled each from a melt, at 10 K/ps from 1,900 to 700 K, at no pressure. 5 more of this film's cells were dropped for beginning to crystallise. r²SCAN relaxed the cells to zero pressure, though a cube keeps a shear stress of about 1 GPa, and aged them: it put a vacancy (neutral, and +2) or a proton at each O, or a hydride beside each metal atom, relaxed, undid that and relaxed again, and kept any form that was over 0.04 eV lower with no O–O or metal–metal bond. A wider search can still find lower ones. A sputtered or ALD film isn't made so, and its structure may differ.", "known_errors": "An initial-state shift can have the wrong sign beside a defect: in our first 450 or so defects, r²SCAN's hole added 0.4 to 1.0 eV at a hydroxyl, and took 0.3 to 1.0 eV from a metal with trapped electrons, 0.2 ± 0.1 from a hydride's metal and 0.1 ± 0.2 from an O beside a vacancy. Beside a charged defect that was alone, with no free carriers, the shifts would be roughly 0.2 eV higher for each positive charge and lower for each negative one, which can be 100% of them, and that isn't added. The few drawn atoms leave the zero of the shifts with a hole unsure by about 0.04 eV, or 8% of a shift of 0.5 eV. In five defects' cells, a cutoff of 600 eV or four k-points moved r²SCAN's shifts by at most 0.01 eV, or 2% of their mean size. Between gases, such shifts were within about 5% of those of PySCF with all electrons, though each metal had only two or three gases. No larger cell was tried, and no second code has repeated a film.", "lab_check": "Against hydroxyls' measured O 1s shifts in eight crystalline hydroxides and oxyhydroxides, r²SCAN's were 14% (0.16 eV) off on average, mostly too small, which passes our bar of 25%. LAK's and HSE06's were 12% off. In amorphous InGaZnO₄, ZnGa₂O₄ and ZnAl₂O₄, seven separations of O 1s from a metal's line, less the same in that metal's own oxide, were 92% (0.23 eV) off in r²SCAN, which misses that bar, though the sources themselves scatter by 0.1 to 0.3 eV. The shifts of metal–metal bonds in GaSe and InSe had the right sign and were 33% too small, but are too few for a test. No shift at a vacancy or a hydride was checked.", "series": "XPS shifts: oxygen vacancies in amorphous In–Zn oxide (In:Zn = 1:1)", "cell": {"name": "cell 5, site 105", "atoms_with_no_defect": "In36 Zn36 O90", "side_Å": 12.79, "film's_density_g/cm³": 6.32}, "charge": "+2", "metals_about_the_vacant_site_in_the_perfect_film": "InZn2", "atoms_within_4_Å_of_the_defect_or_described_below,_by_their_numbers_in_this_cell,_xyz_in_Å": "the vacant site: 0.00 0.00 0.00; Zn 54: 0.50 1.93 0.05; O 146: -0.81 1.19 -1.39; O 92: 0.58 0.87 1.79; Zn 69: -1.49 -0.54 -1.39; In 20: -0.49 -1.03 1.85; O 107: -1.45 -2.38 -1.11; O 128: 1.91 -2.22 -0.83; O 80: -3.13 -0.50 -0.02; Zn 48: 3.23 -0.96 -0.41; O 157: 0.82 -2.57 2.14; O 129: -0.69 3.49 0.00; O 118: 2.10 2.74 -0.85; Zn 39: -2.27 2.63 -0.77; Zn 61: -0.20 1.57 -3.22; O 115: 3.45 0.45 0.90; O 79: -2.00 -2.60 1.85; Zn 45: 1.91 -3.24 0.75; O 142: -1.07 -0.37 3.68", "atoms": [{"line": "O 1s of atom 92", "is": "the most changed O within 4 Å", "neighbours_(and_how_many_O_each_metal_has)": "Zn at 2.03 Å (4 O), In at 2.18 Å (4 O), In at 2.42 Å (5 O), In at 2.42 Å (6 O)", "from_the_defect_Å": 2.07, "in_the_perfect_film": "Zn at 2.03 Å (4 O), In at 2.12 Å (6 O), In at 2.12 Å (5 O), In at 2.54 Å (5 O)", "moved_from_there_Å": 0.65, "initial-state_shift_in_r²SCAN_eV": 0.56, "of_which_the_change_from_the_perfect_film_eV": 0.91, "shift_with_the_hole_eV": {"r²SCAN": 0.18, "LAK": 0.22, "HSE06": 0.23}}, {"line": "Zn 2p of atom 69", "is": "the most changed metal within 4 Å", "neighbours": "O at 1.85, 1.86, 2.13 and 2.15 Å; nearest metal Zn at 2.77 Å", "from_the_defect_Å": 2.11, "in_the_perfect_film": "O at 1.87, 1.90, 1.92 and 2.11 Å; nearest metal Zn at 2.93 Å", "moved_from_there_Å": 0.26, "initial-state_shift_in_r²SCAN_eV": 0.51, "of_which_the_change_from_the_perfect_film_eV": 0.81, "shift_with_the_hole_eV": {"r²SCAN": 0.26, "LAK": 0.25, "HSE06": 0.27}}], "other_atoms_within_4_Å": {"columns": "the atom (and its neighbours), its distance from the defect in Å, its initial-state shift in r²SCAN, and the change in that from the perfect film, in eV", "rows": ["Zn 54 (4 O) 1.99 0.17 0.12", "O 146 (Zn4) 2.00 0.45 0.46", "In 20 (4 O, was 5 O) 2.17 0.59 0.70", "O 107 (InZn2, was In2Zn2) 3.00 -0.22 -0.27", "O 128 (InZn2) 3.04 0.15 0.19", "O 80 (InZn3) 3.17 0.12 0.13", "Zn 48 (4 O) 3.39 0.11 0.08", "O 157 (InZn3) 3.45 0.12 0.12", "O 129 (In2Zn2) 3.56 -0.21 -0.38", "O 118 (In2Zn2) 3.56 0.31 -0.09", "Zn 39 (4 O) 3.56 0.38 0.06", "Zn 61 (4 O) 3.59 0.04 -0.08", "O 115 (InZn3) 3.59 -0.22 0.19", "O 79 (In2Zn2) 3.76 0.32 0.22", "Zn 45 (3 O) 3.83 0.78 0.18", "O 142 (In2Zn) 3.85 -0.07 0.17"]}, "initial-state_shifts_in_r²SCAN_of_the_cell's_89_O": {"mean_change_from_the_perfect_film_of_the_11_within_4_Å_eV": 0.15, "greatest_eV": {"here": 0.56, "at_the_same_sites_in_the_perfect_film": 0.54}, "number_over_+0.8_eV": {"here": 0, "at_the_same_sites_in_the_perfect_film": 0}}, "rough_addition_to_the_shifts_beside_the_defect_if_it_were_alone,_with_no_background_or_free_carriers,_as_a_point_charge_in_the_film's_calculated_static_permittivity_eV": 0.36, "mean_seconds_for_one_hole_on_16_vCPUs,_with_the_last_two_starting_from_r²SCAN's_orbitals": {"the start in PBEsol": 236, "r²SCAN": 620, "LAK": 502, "HSE06": 2512}, "run_times": ["r²SCAN ground state, with core levels and field gradients, in VASP, 2 runs (161 to 162 atoms): 733 to 1,143 s each on 16 vCPUs (AMD EPYC).", "single points with a core hole in r²SCAN, then LAK, then HSE06, in VASP, 2 runs (161 atoms): 3,643 to 4,099 s each on 16 vCPUs (AMD EPYC, Intel Xeon).", "LAK ground state, with core levels and field gradients, in VASP (161 atoms): 518 s on 16 vCPUs (AMD EPYC).", "HSE06 ground state, with core levels and field gradients, in VASP (161 atoms): 2,060 s on 16 vCPUs (AMD EPYC)."]}